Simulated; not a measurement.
{"formula": "C4H5LiO6", "space_group": "P2_1", "property": "Seebeck coefficient against doping and temperature", "of": {"carriers": "electrons"}, "method": {"name": "Boltzmann equation at a constant relaxation time, on r²SCAN's bands with spin–orbit coupling and without rVV10", "program": "The DFT code and BoltzTraP2 26.3.1", "known_error": "In our only tests with gaps over 1 eV in r²SCAN, on three oxides and TiCoSb, whose gaps reach 2.2 eV, it fell short of all 14 measured coefficients, typically by a third. Our checks add no k-points between the lines that a note describes, so a value can occasionally be off by several times what they show, above all where many bands cross near an edge, as in a supercell."}, "notes": ["Each mass is that of one parabolic band with as many electrons and the same conductivity or Seebeck coefficient.", "While one sign of carrier conducts, the coefficient depends on how the relaxation time changes with energy, and not on its length. The second set of values has scattering in proportion to the density of states, which in doped crystals missed measurements by more, nearly always falling short, and sometimes had the wrong sign.", "Doping only moves the Fermi level in the static crystal's bands, which is crude at 10²¹ per cm³. Phonon drag and polarons are left out, and whether the crystal can be so doped or so heated isn't calculated.", "The remaining notes are on the crystal's structure and ground state.", "The gap in r²SCAN+rVV10 is typically 20 to 30% too narrow, by our tests."], "caution": "Some of these results are doubtful; see the notes after them.", "structure": {"cell": {"a": 5.027, "b": 8.22, "c": 7.407, "beta": 107.7}, "sites": [["Li", "2a", 0.0507, 0, 0.1601], ["H", "2a", 0.0974, 0.2969, 0.1384], ["H", "2a", 0.1414, 0.1765, 0.8701], ["H", "2a", 0.339, 0.7375, 0.6961], ["H", "2a", 0.3904, 0.3762, 0.6383], ["H", "2a", 0.4231, 0.031, 0.7412], ["C", "2a", 0.0151, 0.3651, 0.4764], ["C", "2a", 0.1737, 0.8143, 0.7177], ["C", "2a", 0.3021, 0.9704, 0.8224], ["C", "2a", 0.4992, 0.9221, 0.0161], ["O", "2a", 0.037, 0.7264, 0.8263], ["O", "2a", 0.0756, 0.065, 0.8373], ["O", "2a", 0.0852, 0.9346, 0.414], ["O", "2a", 0.2705, 0.3585, 0.9807], ["O", "2a", 0.2801, 0.3319, 0.5095], ["O", "2a", 0.4227, 0.9458, 0.1601]], "relaxed_in": "r²SCAN+rVV10", "starting_structure": "a measured one from the Crystallography Open Database"}, "values": {"net_doping_per_cm3": [1e+18, 1e+19, 1e+20, 1e+21], "seebeck_coefficient_microvolt_per_K": {"300 K": [-788, -590, -392, -195], "600 K": [-819, -621, -422, -220], "900 K": [-825, -626, -427, -224]}, "seebeck_coefficient_with_scattering_by_density_of_states_microvolt_per_K": {"300 K": [-766, -567, -371, -187], "600 K": [-822, -624, -426, -226], "900 K": [-833, -634, -435, -233]}, "seebeck_coefficient_by_axis_microvolt_per_K": {"best conducting": {"300 K": [-794, -596, -398, -200], "600 K": [-821, -623, -424, -221], "900 K": [-825, -627, -428, -224]}, "second": {"300 K": [-730, -531, -333, -162], "600 K": [-810, -612, -413, -215], "900 K": [-828, -629, -430, -230]}, "third": {"300 K": [-752, -554, -356, -136], "600 K": [-783, -585, -386, -187], "900 K": [-805, -606, -408, -207]}}, "conductivity_over_relaxation_time_1e18_per_ohm_m_s": {"300 K": [0.0051, 0.051, 0.5, 4.8], "600 K": [0.0038, 0.038, 0.38, 3.6], "900 K": [0.003, 0.03, 0.3, 2.8]}, "conductivity_over_relaxation_time_by_axis_1e18_per_ohm_m_s": {"best conducting": {"300 K": [0.014, 0.14, 1.3, 13], "600 K": [0.011, 0.11, 1.1, 10], "900 K": [0.0083, 0.083, 0.83, 7.9]}, "second": {"300 K": [0.00086, 0.0086, 0.084, 0.68], "600 K": [0.00052, 0.0052, 0.051, 0.47], "900 K": [0.0004, 0.004, 0.04, 0.37]}, "third": {"300 K": [0.00082, 0.0082, 0.081, 0.67], "600 K": [0.00044, 0.0044, 0.044, 0.38], "900 K": [0.0003, 0.003, 0.03, 0.27]}}, "fermi_level_above_the_conduction_band_bottom_eV": {"300 K": [-0.18, -0.12, -0.06, 0.01], "600 K": [-0.41, -0.29, -0.17, -0.04], "900 K": [-0.64, -0.46, -0.29, -0.1]}, "conductivity_mass_in_electron_masses": {"300 K": [5.6, 5.6, 5.6, 5.9], "600 K": [7.3, 7.3, 7.4, 7.7], "900 K": [9.4, 9.4, 9.4, 9.9]}, "seebeck_mass_in_electron_masses": {"300 K": [9.8, 9.8, 9.8, 9.2], "600 K": [6.2, 6.2, 6.2, 5.7], "900 K": [4.3, 4.3, 4.3, 3.9]}, "highest_power_factor_over_relaxation_time_1e10_W_per_m_K2_s": {"300 K": 18, "600 K": 18, "900 K": 14}, "doping_at_that_power_factor_per_cm3": {"300 K": 1e+21, "600 K": 1e+21, "900 K": 1e+21}, "seebeck_coefficient_at_that_power_factor_microvolt_per_K": {"300 K": -195, "600 K": -220, "900 K": -224}, "gap_of_these_bands_eV": 5.02}, "ground_state": {"method": "r²SCAN+rVV10", "program": "dft", "energy_above_hull_meV_per_atom": 132, "magnetic_order": "none"}, "notes_on_the_results": {"notes": ["The electrons are so heavy that they may hop rather than move in bands, which the calculation assumes.", "The bands have a gap of 5.02 eV, against a gap of 5.02 eV without spin–orbit coupling.", "Within 0.3 eV of their bottom, the conduction bands have minima at the zone-boundary point k = (0, 0.5, 0) (one valley, shared by 2 bands). Here k is in the reciprocal axes of the conventional cell. Valleys with a barrier of under 15 meV between them count as one. Where two bands cross, the interpolation can make the crossing look like a valley.", "The sums count the calculated bands' states within 1.2 eV of the band edges, with BoltzTraP2's limit on the Fermi function's argument (fd._FD_XMAX) set to 60. For the second set, our script finds the mean squared velocity at each energy in bins of 0.005 meV, on up to eight randomly shifted k-meshes.", "BoltzTraP2 interpolated the bands from 405 k-points that symmetry leaves distinct, and misses further points near the edges by about 1 meV. The crystal's lattice planes lie up to 8.2 Å apart, so each k-point near a band edge was put on a line of 16 across the zone, at right angles to those planes. As a check, the sums were repeated with lines of half as many, and with a Fourier series that is smoother from one line to the next, each time with other random shifts. That changes the given tables of Seebeck coefficients and conductivities by 4% or less, with a coefficient's size taken as at least 86 μV/K and at most 500.", "The values without an axis are for grains of all orientations side by side. In so low a symmetry the axes are the conductivity's principal ones, which are found anew at each doping and temperature. It can conduct under 5% as well along the second and along the third as it does at best, so the coefficient there is of little use.", "The highest power factor is sought among the dopings of 10¹⁷ to 10²¹ per cm³ that give the coefficient the carriers' own sign, and leave the Fermi level within 0.5 eV of the gap. At 300, 600 and 900 K it is still rising at one of those limits."]}, "run_times": {"this_property": ["r²SCAN single point (32 atoms, 36 k-points): 16 s on 4 vCPUs (AMD EPYC).", "r²SCAN single point (32 atoms, 144 k-points): 15 s on 16 vCPUs (AMD EPYC).", "r²SCAN single point with band energies, 2 runs (32 atoms, 36 k-points): 9 s (bands at 24 k-points) and 17 s (bands at 88 k-points) on 16 vCPUs (AMD EPYC).", "r²SCAN+SOC single point with band energies, 2 runs (32 atoms, 36 k-points): 36 s (bands at 48 k-points) and 80 s (bands at 160 k-points) on 16 vCPUs (AMD EPYC).", "r²SCAN+SOC single point with band energies (32 atoms, 36 k-points, bands at 239 k-points): 3.2 min on 16 vCPUs (Intel Xeon).", "BoltzTraP2, band interpolation and Boltzmann transport, 3 runs (32 atoms, 24 bands): from 44 s (405 irreducible k-points) to 45 s (207 irreducible k-points) on 4 vCPUs, summing to 2.2 min.", "BoltzTraP2, band interpolation and search for valleys (32 atoms, 24 bands, 172 irreducible k-points): 2 s on 4 vCPUs (Intel Xeon).", "Together these used 1.7 vCPU-hours."]}}